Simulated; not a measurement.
{"step": "CH2C(O)CHC(CH)O* + O* → CH2C(O)CHC(C)O* + OH*", "face": "Ru(0001)", "about": "Part of a network of reactions for the thermal atomic layer deposition of Ru on itself. The slab was cut from the crystal at rev-vdW-DF2's lattice (a = 2.711, c = 4.276 Å), and is 6.4 Å thick, with its lowest 50% of atoms held. In rev-vdW-DF2's tests of this slab with Cl, CO and an adatom, a finer k-mesh than the energies' moved an energy of adsorption by up to 0.01 eV (0.5%), a wider cell (where the site was the same) by 0.01 eV (0.6%), and more held layers by 0.07 eV (3.3%), where the percentages are of those energies' mean size.", "method": "Plane-wave PAW DFT in our DFT code. rev-vdW-DF2 made the structures and vibrations, from starts that learned potentials proposed, and r²SCAN+rVV10, optB88-vdW and RPBE are single points on those structures. optB88-vdW is close kin to rev-vdW-DF2, so their agreement shows little, and RPBE has no dispersion, so it binds large fragments too weakly. A star marks what is adsorbed. Each fragment is alone in its cell on a clean face, where a film that grows is crowded and rough. Energies are electronic, with no zero-point energy unless they say so. The slab is Ru64, with its lowest 32 atoms held, in a cell of 1.02 nm² by 22.5 Å, with a dipole correction. Its k-mesh is 2×2 shifted for structures and 3×3 shifted for energies, which are extrapolated from a Gaussian smearing of 0.2 eV. Each energy had a search for lower electronic states. rev-vdW-DF2's also tested for a magnet, and the other methods have spin only where it found one. Wavenumbers are with the slab held still, so by the reduced mass the stretch of a bond to one of its atoms is too low, by up to about half where that atom is much the lighter. Reactants and products are each at their lowest found, and apart, from runs that aren't among those timed here. Atoms count as bonded within 1.22 times the sum of their covalent radii plus 0.1 Å, and hollows of different stacking aren't told apart.", "search": "The learned potential PET-MAD began 18 scans and 40 guesses with the bonds half made, and refined the lowest, which it also tried at 24 other places. Another learned potential climbed from 32 copies of the lowest tops. DFT tried 2 of the lowest paths, and a lower one may exist. Moves between sites and conformers are taken to be faster than the step. One calculator jumped between all these structures, which is the likely cause of any warning on its trajectory's energy.", "known_errors": ["Against 15 barriers of small molecules on Ru, Rh, Ir and NiAl, derived from measurements (three are those of functionals that match molecular beams, one of them RPBE), the mean absolute error was 0.41 eV (46% of the mean size) in rev-vdW-DF2, 0.50 (55%) in r²SCAN+rVV10, 0.35 (39%) in optB88-vdW and 0.16 (18%) in RPBE. On average rev-vdW-DF2 put the 7 from the gas 0.56 eV (77%) too low, the 5 splittings on the surface 0.29 eV (31%) too low and the 3 recombinations 0.28 eV (22%) too high. In rev-vdW-DF2, 29 differences between them of over 0.2 eV (0.87 on average) were 58% off, and 86% had the right sign. So rev-vdW-DF2 missed our pass mark (0.2 eV and 25%, with differences under 50% off and 85% right in sign). RPBE met it. Trends between faces are barely tested. No measured case had a halogen, a precursor or a large ligand, or was on Mo or a silicide.", "A random 162 steps were searched again on PET-MAD alone, about three times as hard and from another seed. In rev-vdW-DF2 its top was over 0.1 eV lower (about 14% of a typical barrier) in 24, and that much higher in 11. Only 10 of the lower ones were converged saddles that lead to the products, and those were at most 0.5 eV lower.", "As a test of the program alone, VASP made r²SCAN+rVV10 single points on the same structures for 1099 steps of smaller fragments without spin. Its barriers differed from our DFT code's by a mean 0.004 eV (0.6% of their mean size), and by at most 0.03."], "outcome": "The top is a saddle that was converged on DFT's forces, with a negative curvature along its mode. DFT relaxations from its two sides gave the structures before and after it. Those could stop at 0.05 eV/Å, so either may be a shelf and no true minimum.", "top_above_the_reactants_eV": {"rev-vdW-DF2": 1.51, "r²SCAN+rVV10": 1.59, "optB88-vdW": 1.56, "RPBE": 1.48, "range": "0.11 eV, 7% of their mean size (0.08 eV without RPBE)"}, "reaction_energy_eV": {"rev-vdW-DF2": 0.53, "r²SCAN+rVV10": 0.51, "optB88-vdW": 0.54, "RPBE": 0.47, "range": "0.07 eV, 14% of their mean size (0.03 eV without RPBE)", "signs": "agree"}, "rates": {"about": "By transition-state theory, at kT/h over the highest in free energy of the top and the two sides, with no tunnelling, diffusion or count of equivalent paths. Where two fragments meet, a constant is per site, and is to be multiplied by both coverages. The adsorbate's atoms vibrate harmonically on a rigid slab, with imaginary modes and those under 50 cm⁻¹ raised to that, which understates the entropy of what is loosely bound.", "°C": [200, 300, 400], "forward": {"rev-vdW-DF2_zero_point_change_to_the_top_eV": -0.14, "rev-vdW-DF2_prefactor_over_the_top_at_300_°C_per_s": "1.2e+13", "log10_rate_constant_per_s": {"rev-vdW-DF2": [-1.6, 1.0, 2.8], "r²SCAN+rVV10": [-2.5, 0.3, 2.3], "optB88-vdW": [-2.2, 0.6, 2.5], "RPBE": [-1.3, 1.3, 3.1], "range": [1.2, 1.0, 0.8], "range_without_RPBE": [0.9, 0.7, 0.5]}}, "backward": {"rev-vdW-DF2_zero_point_change_to_the_top_eV": -0.14, "rev-vdW-DF2_prefactor_over_the_top_at_300_°C_per_s": "4.4e+12", "log10_rate_constant_per_s": {"rev-vdW-DF2": [3.6, 5.2, 6.3], "r²SCAN+rVV10": [2.6, 4.4, 5.6], "optB88-vdW": [3.2, 4.9, 6.1], "RPBE": [3.4, 5.0, 6.2], "range": [1.0, 0.8, 0.7], "range_without_RPBE": [1.0, 0.8, 0.7]}}}, "in_rev-vdW-DF2": {"apart": {"CH2C(O)CHC(CH)O*": "C to 2 Ru; C to 1 Ru (×4); O to 1 Ru (×2)", "O*": "O to 3 Ru", "CH2C(O)CHC(C)O*": "C to 3 Ru; C to 1 Ru (×3); O to 1 Ru (×2)", "OH*": "O to 3 Ru"}, "along_the_path": {"before": {"eV_against_the_top_on_the_structures_mesh": -1.32, "parting_C1–H2_Å": 1.1, "forming_H2–O12_Å": 2.45, "bonded": "C to 2 Ru; C to 1 Ru (×3); O to 1 Ru (×2); O to 3 Ru"}, "top": {"eV_against_the_top_on_the_structures_mesh": 0.0, "parting_C1–H2_Å": 1.47, "forming_H2–O12_Å": 1.27, "bonded": "C to 3 Ru; C to 1 Ru (×3); O to 1 Ru (×2); O to 3 Ru"}, "after": {"eV_against_the_top_on_the_structures_mesh": -0.79, "parting_C1–H2_Å": 3.16, "forming_H2–O12_Å": 0.98, "bonded": "C to 3 Ru; C to 1 Ru (×3); O to 1 Ru (×2); O to 3 Ru"}}, "at_the_top": {"bonds_to_the_slab_Å": {"C1–Ru(s)": [1.98, 2.18, 2.2], "C3–Ru(s)": [2.19], "O4–Ru(s)": [2.12], "C5–Ru(s)": [2.22], "C8–Ru(s)": [2.21], "O11–Ru(s)": [2.08], "O12–Ru(s)": [2.05, 2.13, 2.23]}, "own_bonds_Å": {"C1–C3": 1.48, "C3–O4": 1.32, "C3–C5": 1.44, "C5–C7": 1.46, "C7–C8": 1.44, "C7–O11": 1.32}, "bader_charge_e": -2.0, "bader_charges_e": {"C1": -0.59, "C3": 0.64, "O4": -1.04, "C5": -0.11, "C7": 0.62, "C8": -0.16, "O11": -1.05, "O12": -0.94}, "work_function_eV": {"clean": 5.3, "with_it": 5.13}, "d_band_centre_of_the_bonded_atoms_when_clean_eV": -1.46, "largest_move_of_a_slab_atom_Å": 0.15, "wavenumbers_cm-1": "1635i 108 152 194 253 276 307 316 334 353 361 382 427 449 486 611 622 642 669 720 804 850 858 912 953 992 1074 1222 1271 1290 1331 1375 1403 3000 3057 3098", "structure_Å": "C1 0.00 0.00 1.39; H2 -1.39 -0.10 1.84; C3 1.32 -0.16 2.04; O4 2.17 0.85 2.09; C5 1.69 -1.54 2.23; H6 0.93 -2.25 2.56; C7 3.05 -2.07 2.17; C8 4.24 -1.28 2.22; H9 4.15 -0.28 2.66; H10 5.14 -1.84 2.52; O11 3.12 -3.39 2.05; O12 -2.61 -0.13 1.49; Ru(s) -1.35 -1.11 0.08; Ru(s) -0.01 1.42 0.01; Ru(s) 1.36 -1.13 0.07; Ru(s) 2.69 1.27 0.08; Ru(s) 4.13 -1.09 0.02; Ru(s) 2.73 -3.46 0.01; Ru(s) -4.01 -1.06 0.03; Ru(s) -2.74 1.32 0.04"}}, "run_times": ["a search for a fragment's poses with the learned potential PET-MAD (75 atoms): 228 s on 16 vCPUs (AMD EPYC).", "a search for a step's saddles with the learned potential PET-MAD (76 atoms): 999 s on 16 vCPUs (AMD EPYC).", "rev-vdW-DF2 search for a saddle and its ends in our DFT code, with the learned potential PET-MAD choosing the steps (76 atoms): 572 s on 16 vCPUs (AMD EPYC).", "rev-vdW-DF2 relaxation of a slab in our DFT code (64 atoms): 29 s on 16 vCPUs (AMD EPYC).", "rev-vdW-DF2 single point on a slab in our DFT code, with a search for lower electronic states, 3 runs (64 to 76 atoms): 16 to 361 s each on 16 vCPUs (AMD EPYC).", "r²SCAN+rVV10 single point on a slab in our DFT code, with a search for lower electronic states, 2 runs (64 to 76 atoms): 130 to 200 s each on 16 vCPUs (AMD EPYC).", "optB88-vdW single point on a slab in our DFT code, with a search for lower electronic states, 2 runs (64 to 76 atoms): 32 to 65 s each on 16 vCPUs (AMD EPYC).", "RPBE single point on a slab in our DFT code, with a search for lower electronic states, 2 runs (64 to 76 atoms): 24 to 58 s each on 16 vCPUs (AMD EPYC).", "searches for saddles and their ends with a learned potential, and not DFT (76 atoms): 15 s on one shared H100.", "rev-vdW-DF2 force constants of an adsorbate by finite differences in our DFT code, 2 runs (76 atoms): 650 to 651 s each on 16 vCPUs (AMD EPYC)."]}